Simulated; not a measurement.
{"formula": "SrAg2AlS4", "space_group": "I222", "property": "plasma frequency and Fermi velocity", "method": {"name": "r²SCAN", "program": "The DFT code and BoltzTraP2 26.3.1", "known_error": "In our tests on 28 metals, its plasma frequencies missed the measured ones by 13% in the median and were mostly too high, most of all in the magnets Fe and FeSn, at 1.7 and 2.6 times the measured."}, "notes": ["BoltzTraP2 interpolated the bands from 216 irreducible k-points. The sums over the Fermi surface are at 300 K, without spin–orbit coupling. The plasma frequency is Drude's, unscreened. All electrons are taken to have one mean free path λ, which isn't calculated. Correlations that make electrons heavier are left out."], "structure": {"cell": {"a": 6.728, "b": 6.819, "c": 7.565}, "sites": [["Ag", "4i", 0, 0, 0.2944], ["Sr", "2b", 0.5, 0, 0], ["Al", "2d", 0, 0.5, 0], ["S", "8k", 0.1947, 0.3045, 0.1666]], "relaxed_in": "r²SCAN", "starting_structure": "a calculated one from the Alexandria database"}, "values": {"plasma_frequency_eV": 2.08, "rms_fermi_velocity_1e5_m_per_s": 3.09, "resistivity_times_mean_free_path_1e-16_ohm_m2": 39.7, "lowest_plasma_frequency_eV": 1.88, "highest_plasma_frequency_eV": 2.34, "resistivity_times_mean_free_path_along_best_axis_1e-16_ohm_m2": 32.0, "resistivity_times_mean_free_path_along_worst_axis_1e-16_ohm_m2": 46.0}, "ground_state": {"method": "r²SCAN", "program": "dft", "energy_above_hull_meV_per_atom": 17, "magnetic_order": "none"}, "notes_on_the_results": {"notes": ["The plasma frequency is 2.34 eV along a, 2.01 along b and 1.88 along c, with a root mean square of 2.08. On their own k-mesh, these sums have 0.38 states per eV and atom at the Fermi level.", "The resistivity times λ is 32.0 × 10⁻¹⁶ Ω m² along a, 44.4 along b and 46.0 along c, with a harmonic mean of 39.7."]}, "run_times": {"this_property": ["r²SCAN single point with band energies (8 atoms, 256 k-points, bands at 77 k-points): 24 s on 4 vCPUs (AMD EPYC).", "r²SCAN single point with band energies, 2 runs (8 atoms, 256 k-points): 15 s (bands at 216 k-points) and 18 s (bands at 320 k-points) on 16 vCPUs (AMD EPYC).", "BoltzTraP2, band interpolation and Boltzmann transport, 2 runs (8 atoms, 2 bands): 2 s (77 irreducible k-points) and 2 s (216 irreducible k-points) on 4 vCPUs (AMD EPYC).", "Together these used 11 vCPU-minutes."]}}